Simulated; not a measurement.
{"formula": "ZrNiAl4", "space_group": "Cmcm", "property": "orbital make-up of the electronic states", "method": {"name": "r²SCAN, with Löwdin's projections of the states", "program": "our DFT code", "known_error": "In our tests on 61 crystals, our DFT code and VASP agreed within 0.05 eV on a centre and 1 point on a share nine times in ten, but another choice of orbitals often changes a share by 10 to 60% of itself, and typically moves a centre by 0.1 eV, or by 0.3 for an early metal's d and 0.7 for a metal's p."}, "notes": ["Our DFT code projects the states on free atoms' orbitals, made orthogonal by Löwdin's method, and our own script averages over energy, so counts and shares are approximate.", "A shell's centre is the mean energy of the middle 80% of its filled states, over all its element's atoms, and its marks are the means around their 10% and 90% points. Its count includes its share of the bonds, so a formally empty shell has one too.", "Energies are from the Fermi level, and states are counted down to −12 eV, or −17 for Zr 4d and Al 3p. A shell may have gaps between its marks, so its centre is a mean and needn't be a level. Weight in a distant band can pull a mark far out, and the centre too.", "Densities of states are of both spins, and are converged to about 5%, except beside narrow peaks and in dips. Those at the Fermi level are averaged over about 0.1 eV, so beside a steep edge they take in its tail.", "The rest of the states lies in shells that aren't named, such as most elements' outer s, or in no orbital, as between the atoms. Most metals' empty p shells aren't projected on, so their neighbours' counts and shares take in part of that weight."], "structure": {"cell": {"a": 3.95, "b": 14.875, "c": 6.457}, "sites": [["Zr", "4c", 0, 0.3835, 0.25], ["Ni", "4c", 0, 0.728, 0.25], ["Al", "4a", 0, 0, 0], ["Al", "4c", 0, 0.5744, 0.25], ["Al", "8f", 0, 0.1863, 0.0506]], "relaxed_in": "r²SCAN", "starting_structure": "a calculated one from the Alexandria database"}, "values": {"filled_shells": {"Zr 4d": {"electrons_per_atom": 3.2, "centre_eV": -2.5, "lower_mark_eV": -5.8, "upper_mark_eV": -0.5}, "Ni 3d": {"electrons_per_atom": 8.9, "centre_eV": -2.95, "lower_mark_eV": -4.2, "upper_mark_eV": -1.7}, "Al 3p": {"electrons_per_atom": 2.2, "centre_eV": -4.09, "lower_mark_eV": -8.2, "upper_mark_eV": -1.3}}, "states_at_the_fermi_level_per_eV_per_atom": 0.3, "mean_states_per_eV_per_atom_in_ranges_from_the_fermi_level": {"−1.5 to 0 eV": 0.32, "−0.3 to 0 eV": 0.22, "0 to 0.3 eV": 0.49, "0 to 1.5 eV": 0.49}, "shares_at_the_fermi_level_percent": {"Zr 4d": 44, "Al 3p": 29, "Ni 3d": 14, "the rest": 13}, "states_at_the_fermi_level_per_eV_per_atom_of_its_element": {"Zr 4d": 0.79, "Ni 3d": 0.25, "Al 3p": 0.13}}, "ground_state": {"method": "r²SCAN", "program": "our DFT code", "energy_above_hull_meV_per_atom": 76, "magnetic_order": "none"}, "notes_on_the_results": {"notes": ["Within 1.5 eV of the Fermi level the density of states, per eV and atom and averaged over about 0.1 eV, is highest (0.67) at +0.40 eV. It stays above half of that from +0.03 to +0.62 eV. Within 1.5 eV of the Fermi level it is lowest (0.20) at −0.20 eV."]}, "run_times": {"this_property": ["Our DFT code, r²SCAN single point with density of states (12 atoms, 486 k-points, 2,890-point k-mesh for the density of states): 30 s on 16 vCPUs (AMD EPYC)."]}}